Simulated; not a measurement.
{"molecule": "ZnEt(OiPr)", "what": "The cross section and rate for the ionisation of ethyl(isopropoxo)zinc by electrons, with its polarisability, in the gas", "formula": "C5H12OZn", "ligands": {"Et": "ethyl", "OiPr": "isopropoxo"}, "about": "Each species is calculated as one molecule in vacuum, in its lowest form found. Molecules are chosen to fill series, and some have never been made.", "series": ["The ions of Zn(OiPr)X, in the gas", "The ions of ZnEtX, in the gas", "The ions of ZnEt₂₋ₙ(OiPr)ₙ, in the gas"], "method": {"structure": "The lowest form found of the neutral, a singlet, from starts that the learned potential OrbMol-v2 proposed. It was relaxed in ωB97X-D3(BJ), in PySCF.", "cross_section": "The binary-encounter-Bethe (BEB) model of Kim and Rudd (Phys. Rev. A 50, 3954), a formula with no fitted constant, on the binding and kinetic energies of Hartree–Fock orbitals from PySCF 2.15.1. Those are in def2-TZVP. The level with the largest share (97%) of the orbital that ωB97X-D3(BJ)'s ion lacks is moved to ωB97M-V's vertical ionisation energy, as is any that lies above that, and the others keep Hartree–Fock's energies, which are often too deep. The rates depend strongly on those levels, so they're rougher than the peak. It's the total over all the ions that a collision gives, but leaves out excitation followed by autoionisation. Orbitals of like energies are listed together. Atoms beyond Ne have that basis uncontracted, and SBKJC core potentials, after Huo and Kim (Chem. Phys. Lett. 319, 576). Ionisation from those cores is left out.", "on_G₀W₀'s_levels": "The same sum, on ωB97X-D3(BJ)'s orbitals in that basis, with their binding energies from PySCF's G₀W₀ (density-fitted, by analytic continuation), and with no level moved. Each estimates a band of the photoelectron spectrum, without spin–orbit coupling, though beyond about 20 eV a real band often breaks up into satellites. Levels that DFT puts deeper than 40 eV only keep DFT's energies, and are marked so. A level's make-up is Löwdin's, in the free atoms' orbitals.", "dipole_and_polarisability": "ωB97M-V without its VV10 term, in PySCF, with all electrons in x2c-TZVPPall and diffuse functions. The polarisability is the electronic part alone, from the dipole in small static fields."}, "checks_against_measurements": ["On 13 measured peak cross sections of main-group molecules (etchants, CO2 and halides of Si, Ga, Ge and Sn), BEB on Hartree–Fock's levels is off by a mean of 1.54 Å² (20.6%), and it misses the limits that were set beforehand (20% in values, 50% in their differences, and 85% of those with the right sign). Its mean signed error is -9.8%, and its largest is 3.71 Å². Its differences between related molecules are 38% off, and 10 of the 11 that are clearly not zero have the right sign. On those 13, BEB on G₀W₀'s levels is off by 22.7%, and misses the limits too. On 7 more (alcohols, oxides of nitrogen and C2H2), which are too few to judge, the two are off by 12.5% and 20.6%, or 16.1% and 19.5% with a rough value for SiMe4.", "The rates, and the cross sections away from the peak, aren't checked.", "On 240 measured photoelectron bands up to 20 eV, of 50 small closed-shell molecules with no metal (matched in order), G₀W₀ is off by a mean of 0.24 eV (1.6%) and at most 1.0 eV, which passes the limit of 3% that was set beforehand. On 58 measured first bands of closed shells, many with heavy atoms, G₀W₀ is off by a mean of 0.15 eV (1.3%) and at most 0.5 eV, which passes the limit of 3% that was set beforehand. Radicals' aren't checked.", "On 16 measured polarisabilities (of hydrides, halides, three metallocenes and OsO4), ωB97M-V is off by a mean of 0.31 Å³ (3.6%), which passes the limit of 6% that was set beforehand, as do its trends. It had no case like this one, so this counts as unchecked."], "vertical_ionisation_energy_eV": {"ωB97M-V": 9.15, "PBE0-D3(BJ)": 8.93, "r²SCAN-D4": 8.74, "B2GP-PLYP-D3(BJ)": 9.23}, "Hartree–Fock_orbitals_[binding_eV,kinetic_eV,electrons]": [[10.2, 35.7, 2], [10.9, 58.4, 2, "moved to the ionisation energy"], [11.3, 49.4, 2], [13.1, 29.3, 2], [13.5, 36.6, 4], [13.7, 33.3, 2], [14.2, 46.8, 2], [14.5, 27.0, 2], [15.4, 28.3, 2], [15.8, 35.6, 2], [16.0, 29.0, 2], [16.1, 39.2, 2], [17.1, 33.1, 2], [20.3, 159.8, 2], [21.3, 203.0, 2], [21.5, 299.1, 6], [21.7, 187.3, 2], [22.7, 84.9, 2], [25.2, 35.1, 2], [27.3, 35.6, 2], [27.7, 42.5, 2], [34.9, 68.3, 2], [106.0, 151.2, 6], [158.3, 79.2, 2], [305.4, 436.0, 10], [557.8, 794.5, 2]], "BEB_cross_section_Å²": {"10 eV": 0.0913, "12 eV": 0.58, "15 eV": 1.92, "20 eV": 5.57, "30 eV": 11.2, "50 eV": 16.1, "70 eV": 17.5, "100 eV": 17.3, "200 eV": 14.3, "500 eV": 8.82, "1000 eV": 5.5}, "its_peak": {"eV": 81, "Å²": 17.6}, "BEB_rate_coefficient_for_Maxwellian_electrons_m³_per_s": {"kT = 2 eV": {"value": 3.4e-16, "with_the_methods'_highest_and_lowest_ionisation_energies": [3.4e-16, 3.9e-16]}, "kT = 3 eV": {"value": 2.9e-15, "with_the_methods'_highest_and_lowest_ionisation_energies": [2.9e-15, 3.1e-15]}, "kT = 5 eV": {"value": 2e-14, "with_the_methods'_highest_and_lowest_ionisation_energies": [2e-14, 2.1e-14]}, "kT = 10 eV": {"value": 1.1e-13, "with_the_methods'_highest_and_lowest_ionisation_energies": [1.1e-13, 1.1e-13]}}, "on_G₀W₀'s_levels": {"G₀W₀_levels_[binding_eV,kinetic_eV,electrons,make-up]": [[9.5, 63.0, 2, "70% O 2p"], [9.6, 49.9, 2, "45% O 2p, 36% C 2p"], [10.5, 45.4, 2, "40% C 2p, 22% O 2p"], [12.5, 34.9, 4, "54% C 2p, 38% H 1s"], [12.6, 36.6, 2, "45% C 2p, 36% H 1s"], [12.9, 39.8, 2, "72% C 2p, 20% H 1s"], [13.2, 56.7, 2, "41% C 2p, 27% O 2p"], [13.8, 28.5, 2, "58% C 2p, 38% H 1s"], [14.5, 44.0, 4, "62% C 2p, 24% H 1s"], [14.9, 57.5, 2, "51% C 2p, 23% H 1s"], [15.1, 40.7, 2, "59% C 2p, 27% H 1s"], [15.8, 52.4, 2, "57% C 2p, 21% H 1s"], [16.8, 257.6, 4, "84% Zn 3d"], [17.0, 224.5, 2, "73% Zn 3d"], [17.0, 302.7, 4, "100% Zn 3d"], [19.1, 54.1, 2, "25% H 1s, 24% C 2s"], [20.2, 44.1, 2, "38% C 2s, 34% H 1s"], [22.4, 35.9, 2, "48% C 2s, 33% H 1s"], [23.9, 36.1, 2, "61% C 2s, 29% H 1s"], [24.2, 43.4, 2, "50% C 2s, 23% H 1s"], [29.5, 67.8, 2, "61% O 2s"], [90.4, 150.5, 6, "100% Zn 3p", "DFT's"], [137.7, 78.8, 2, "99% Zn 3s", "DFT's"], [279.5, 435.5, 10, "99% C 1s", "DFT's"], [521.7, 793.9, 2, "100% O 1s", "DFT's"]], "BEB_cross_section_Å²": {"10 eV": 0.0875, "12 eV": 0.653, "15 eV": 2.39, "20 eV": 6.44, "30 eV": 12.5, "50 eV": 17.8, "70 eV": 19.2, "100 eV": 19.1, "200 eV": 15.9, "500 eV": 9.81, "1000 eV": 6.12}, "its_peak": {"eV": 81, "Å²": 19.3}, "BEB_rate_coefficient_for_Maxwellian_electrons_m³_per_s": {"kT = 2 eV": 4e-16, "kT = 3 eV": 3.4e-15, "kT = 5 eV": 2.3e-14, "kT = 10 eV": 1.3e-13}, "agreement": "Its first level, at 9.49 eV, is 4% above ωB97M-V's vertical ionisation energy. Its peak is 10% above that on Hartree–Fock's levels, and its rate at kT = 3 eV is 18% above theirs."}, "in_ωB97M-V": {"dipole_moment_D": 1.34, "mean_polarisability_Å³": 13.8}, "atoms_in_ωB97X-D3(BJ)_Å": "Zn 0.000 0.000 0.000; C -2.107 -1.484 -1.387; C -0.879 -0.589 -1.621; H -2.576 -1.793 -2.337; H -1.846 -2.406 -0.841; H -2.884 -0.970 -0.797; H -0.136 -1.121 -2.240; H -1.166 0.304 -2.203; C -0.680 -0.185 3.149; C 0.285 0.893 2.657; C -0.410 2.246 2.513; O 0.906 0.513 1.448; H -1.109 0.066 4.133; H -0.163 -1.154 3.232; H -1.521 -0.300 2.439; H 1.090 1.000 3.410; H -0.825 2.596 3.473; H 0.299 3.001 2.142; H -1.244 2.173 1.791", "run_times": ["ωB97X-D3(BJ) relaxations of a neutral species, with its vibrations, and its single points in four functionals and with spin–orbit coupling, and its ions at that structure, its Hartree–Fock orbitals and its dipole in small fields, in PySCF (19 atoms): 923 s on 8 vCPUs (AMD EPYC).", "ωB97X-D3(BJ) single points of a neutral and its cation, with the neutral's Hartree–Fock orbitals and G0W0 levels, in PySCF (19 atoms): 159 s on 8 vCPUs (AMD EPYC)."]}